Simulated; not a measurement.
{"formula": "BiPoBr", "space_group": "P3m1", "property": "spin–orbit splittings at the band edges", "method": {"name": "r²SCAN with spin–orbit coupling", "program": "dft", "known_error": "In our tests on 11 semiconductors with no atom heavier than tellurium, r²SCAN's split-off energies were typically 5% under the measured ones (in Carrier and Wei, arXiv:cond-mat/0403409), while its gaps are usually too narrow, and its spin splittings have had only one test against measurement (Sakano et al., arXiv:1205.3005)."}, "notes": ["The bands, and so the gap, were made self-consistent with spin–orbit coupling, with no atom moved.", "The remaining notes are on the crystal's structure and ground state.", "Nearly all the compounds of Po from which the hull is built are copies of like elements' compounds, so a missing competing phase is likelier than usual.", "Without spin–orbit coupling, the gap in r²SCAN+rVV10 of a compound of Pb, Bi or Po can be far wider than the real one, as it is in PbTe and Bi₂Te₃.", "With spin–orbit coupling a gap in r²SCAN+rVV10 is usually too narrow, so it needn't be nearer the real one than the gap without."], "values": {"r²SCAN_gap_without_the_coupling_eV": 0.98, "r²SCAN_gap_with_the_coupling_eV": 0.0}, "structure": {"cell": {"a": 4.341, "c": 6.566}, "sites": [["Bi", "1a", 0, 0, 0], ["Po", "1b", "1/3", "2/3", 0.2756], ["Br", "1c", "2/3", "1/3", 0.7106]], "relaxed_in": "r²SCAN+rVV10", "starting_structure": "a guess, made by putting other elements into another crystal's structure, with its cell estimated from like compounds, by learned potentials and a fit to DFT's volumes"}, "ground_state": {"method": "r²SCAN+rVV10", "program": "dft", "energy_above_hull_meV_per_atom": 0, "magnetic_order": "none"}, "notes_on_the_results": {"notes": ["With the coupling any gap is under 0.05 eV in this functional, so there are no band edges to tell of."]}, "run_times": {"this_property": ["r²SCAN single point, 2 runs (3 atoms): 6 s (108 k-points) and 10 s (450 k-points) on 4 vCPUs (Intel Xeon).", "r²SCAN single point with band energies, 2 runs (3 atoms, 240 k-points): 9 s (bands at 3 k-points) and 26 s (bands at 141 k-points) on 4 vCPUs (Intel Xeon).", "r²SCAN+SOC single point with band energies (3 atoms, 144 k-points, with a search for the band edges over many further k-points): 2.4 min on 4 vCPUs (Intel Xeon).", "Together these used 13 vCPU-minutes."]}}